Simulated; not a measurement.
{"formula": "Cs2Ba3(P2O7)2", "space_group": "P2_12_12_1", "property": "a calculation that gave no result", "of": "relaxed structure and ground state", "method": {"name": "SCAN", "program": "VASP 6.6.1", "in_general": "The crystal is relaxed with density functional theory in VASP, a plane-wave PAW code, using SCAN, a meta-GGA functional, with spin. DFT starts from a learned potential's guess (PET-MAD or PET-OMat) where that lies near the starting structure, and from the starting structure too where the guess goes far. A few collinear magnetic orders are tried wherever a moment survives, and the relaxation keeps the starting symmetry unless such an order lowers it. All this is at 0 K, for perfectly ordered crystals, without zero-point energy, spin–orbit coupling, a Hubbard U or long-range dispersion forces. VASP gives the energies, forces and stresses, and our own optimiser moves the atoms and the cell, with the stress corrected for the finite cutoff."}, "notes": ["Its times may leave out other runs that it had begun."], "structure": {"relaxed_in": null, "starting_structure": "a measured one from the Crystallography Open Database", "before_relaxation": {"space_group": "P2_12_12_1", "cell": {"a": 9.017, "b": 9.606, "c": 18.689}, "sites": [["Cs", "4a", 0.0827, 0.1917, 0.1283], ["Cs", "4a", 0.2325, 0.6683, 0.8304], ["Ba", "4a", 0.0671, 0.0263, 0.5092], ["Ba", "4a", 0.0837, 0.147, 0.8845], ["Ba", "4a", 0.2485, 0.6662, 0.163], ["P", "4a", 0.0193, 0.8733, 0.0101], ["P", "4a", 0.1033, 0.9589, 0.7141], ["P", "4a", 0.1192, 0.9559, 0.2944], ["P", "4a", 0.2122, 0.5924, 0.4945], ["O", "4a", 0.0076, 0.4829, 0.7265], ["O", "4a", 0.0327, 0.3072, 0.5587], ["O", "4a", 0.0329, 0.4915, 0.2318], ["O", "4a", 0.0467, 0.7639, 0.0676], ["O", "4a", 0.0872, 0.817, 0.68], ["O", "4a", 0.1141, 0.0754, 0.6603], ["O", "4a", 0.1149, 0.7193, 0.5041], ["O", "4a", 0.1158, 0.4661, 0.4591], ["O", "4a", 0.1437, 0.9924, 0.3729], ["O", "4a", 0.1456, 0.9754, 0.0007], ["O", "4a", 0.1679, 0.3882, 0.9384], ["O", "4a", 0.1747, 0.8087, 0.2803], ["O", "4a", 0.225, 0.4612, 0.0643], ["O", "4a", 0.2344, 0.0559, 0.2519]]}}, "notes_on_the_results": {"notes": ["It was stopped before it finished."]}, "run_times": {"this_calculation": ["The learned potential PET-MAD, first guess at the structure, which DFT may not use (92 atoms): 31 s on 4 vCPUs (AMD EPYC).", "VASP, SCAN single point (92 atoms, 4 k-points, spin-polarised, light settings): 51 min on 16 vCPUs (AMD EPYC).", "The learned potential PET-OMat, finite-difference Hessian to precondition DFT's relaxation (92 atoms): 41 s on 4 vCPUs (AMD EPYC).", "VASP, SCAN relaxation, unfinished (92 atoms, 4 k-points): 6.0 h on 16 vCPUs (AMD EPYC).", "Together these used 110 vCPU-hours."]}}